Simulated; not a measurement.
{"formula": "YIr2AlB", "space_group": "Cmcm", "property": "orbital make-up of the electronic states", "method": {"name": "r²SCAN, with Löwdin's projections of the states", "program": "our DFT code", "known_error": "In our tests on 61 crystals, our DFT code and VASP agreed within 0.05 eV on a centre and 1 point on a share nine times in ten, but another choice of orbitals often changes a share by 10 to 60% of itself, and typically moves a centre by 0.1 eV, or by 0.3 for an early metal's d and 0.7 for a metal's p."}, "notes": ["Our DFT code projects the states on free atoms' orbitals, made orthogonal by Löwdin's method, and our own script averages over energy, so counts and shares are approximate.", "A shell's centre is the mean energy of the middle 80% of its filled states, over all its element's atoms, and its marks are the means around their 10% and 90% points. Its count includes its share of the bonds, so a formally empty shell has one too.", "Energies are from the Fermi level, and states are counted down to −12 eV, or −17 for Y 4d, Al 3p and B 2p. A shell may have gaps between its marks, so its centre is a mean and needn't be a level. Weight in a distant band can pull a mark far out, and the centre too.", "Densities of states are of both spins, and are converged to about 5%, except beside narrow peaks and in dips. Those at the Fermi level are averaged over about 0.1 eV, so beside a steep edge they take in its tail.", "The rest of the states lies in shells that aren't named, such as most elements' outer s, or in no orbital, as between the atoms. Most metals' empty p shells aren't projected on, so their neighbours' counts and shares take in part of that weight.", "The d shell of Y is wide enough to take in part of the neighbours' states, so its weight in the filled states and at the Fermi level can be too high.", "These states are calculated without spin–orbit coupling, which would split Ir 5d."], "values": {"filled_shells": {"Y 4d": {"electrons_per_atom": 2.0, "centre_eV": -2.77, "lower_mark_eV": -7.2, "upper_mark_eV": -0.3}, "Ir 5d": {"electrons_per_atom": 8.0, "centre_eV": -3.25, "lower_mark_eV": -5.4, "upper_mark_eV": -1.0}, "Al 3p": {"electrons_per_atom": 2.2, "centre_eV": -3.38, "lower_mark_eV": -6.4, "upper_mark_eV": -0.6}, "B 2p": {"electrons_per_atom": 2.4, "centre_eV": -3.7, "lower_mark_eV": -5.4, "upper_mark_eV": -1.1}}, "states_at_the_fermi_level_per_eV_per_atom": 0.4, "mean_states_per_eV_per_atom_in_ranges_from_the_fermi_level": {"−1.5 to 0 eV": 0.62, "−0.3 to 0 eV": 0.57, "0 to 0.3 eV": 0.38, "0 to 1.5 eV": 0.3}, "shares_at_the_fermi_level_percent": {"Ir 5d": 37, "Y 4d": 24, "Al 3p": 15, "B 2p": 11, "the rest": 13}, "states_at_the_fermi_level_per_eV_per_atom_of_its_element": {"Y 4d": 0.49, "Ir 5d": 0.38, "Al 3p": 0.3, "B 2p": 0.22}}, "structure": {"cell": {"a": 3.978, "b": 11.231, "c": 7.258}, "sites": [["Y", "4c", 0, 0.4466, 0.25], ["Ir", "8f", 0, 0.1657, 0.059], ["Al", "4c", 0, 0.7283, 0.25], ["B", "4a", 0, 0, 0]], "relaxed_in": "r²SCAN", "starting_structure": "a calculated one from the Alexandria database"}, "ground_state": {"method": "r²SCAN", "program": "our DFT code", "energy_above_hull_meV_per_atom": 56, "magnetic_order": "none"}, "notes_on_the_results": {"notes": ["Within 1.5 eV of the Fermi level the density of states, per eV and atom and averaged over about 0.1 eV, is highest (0.85) at −1.40 eV. Within 1.5 eV of the Fermi level it is lowest (0.20) at +1.40 eV."]}, "run_times": {"this_property": ["Our DFT code, r²SCAN single point with density of states (10 atoms, 500 k-points, 2,916-point k-mesh for the density of states): 33 s on 16 vCPUs (Intel Xeon)."]}}